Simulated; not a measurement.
{"formula": "Cu2GaF6", "space_group": "Pnnm", "property": "Bader charges", "method": {"name": "r²SCAN+U (U = 3 eV on Cu), with Bader's analysis of the density", "program": "our DFT code", "known_error": "In our tests on over 100 crystals, our DFT code's and VASP's mean charges of an element differed by 0.01 e in the median, and by about 0.3 e at most, in perchlorates, where our DFT code's match a calculation with all the electrons."}, "notes": ["A Bader charge is not an oxidation state: in a salt it's usually smaller, and in an alloy it also counts how the atoms share the space.", "Our own script averages the atoms' charges, and gives any maximum of the density on a bond between two like atoms of a non-metal or metalloid to those atoms.", "The remaining notes are on the crystal's structure and ground state.", "In our tests on five chlorides and bromides, the gap in r²SCAN with a U was up to 1.5 eV too narrow. We have tested no fluoride, whose gap may be several eV too narrow.", "r²SCAN+U can choose the wrong magnetic order, or give one to a crystal that really has none."], "caution": "The crystal's structure or ground state is in some doubt; see the notes after the results.", "structure": {"cell": {"a": 4.839, "b": 5.441, "c": 8.585}, "sites": [["Cu", "4e", 0, 0, 0.1897], ["Ga", "2c", 0, 0.5, 0], ["F", "4g", 0.1773, 0.1851, 0], ["F", "8h", 0.2318, 0.6322, 0.1561]], "relaxed_in": "r²SCAN+U (U = 3 eV on Cu)", "starting_structure": "a calculated one from the Alexandria database"}, "values": {"mean_charges_e": {"Cu": 1.16, "Ga": 2.19, "F": -0.75}, "mean_basin_volumes_Å3": {"Cu": 10.9, "Ga": 6.5, "F": 13.9}}, "ground_state": {"method": "r²SCAN+U", "program": "our DFT code", "energy_above_hull_meV_per_atom": 77, "magnetic_order": "ferromagnetic", "kind_of_order_is_decided_in_this_method": false}, "notes_on_the_results": {"notes": ["The remaining notes are on the crystal's structure and ground state.", "The lowest calculated mixture of competing phases rests on the fitted energy of Cu, with which that metal's compounds are usually off by 0.1 eV for each of its atoms, and seldom by over 0.3. Alloys and other metal-rich compounds of Cu are left out in r²SCAN+U, and one of them might lower the mixture.", "The magnetic order is undecided, since the lowest states are too close to rank with confidence."]}, "run_times": {"this_property": ["Our DFT code, r²SCAN+U single point with Bader charges (18 atoms, 480 k-points, spin-polarised): 52 s on 16 vCPUs (AMD EPYC)."]}}